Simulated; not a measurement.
{"title": "On YF₃(010), one Y atom takes 2 PMe₃", "sort": "ligand addition", "process": "A model of a step in thermal atomic layer etching. Materials and reagents are varied systematically, so this pair needn't be a known or workable etch.", "surface": "YF₃(010). The reacting atom is one of the top Y atoms, chosen for its low coordination. It starts with 8 F as neighbours, of which no F is terminal.", "notation": "Each energy is that of its equation's right side less the left, so it's negative where energy is released. What isn't in square brackets is a gas. PMe₃ is trimethylphosphine.", "series": [{"series": "On fluorides and fluorinated surfaces, a metal atom takes 2 PMe₃", "what_changes": "the surface", "here": "YF₃(010)"}, {"series": "On YF₃(010), one Y atom takes 2 of a neutral base", "what_changes": "the ligand", "here": "PMe₃"}, {"series": "On YF₃(010), one Y atom takes one PMe₃ after another", "what_changes": "their number", "here": 2}], "method": {"slab": "The slab was cut from the crystal, at r²SCAN+rVV10's lattice, as a stoichiometric and nonpolar one whose ending the learned potential PET-MAD chose. Both its sides were relaxed in r²SCAN+rVV10 before its lowest atoms were held. For this record DFT relaxed all but the 36 held atoms of the slab's 144 (Y₃₆F₁₀₈), in a periodic cell of 13.02 by 13.46 Å at 71° (1.66 nm²) that is 30 Å high.", "dft": "Plane-wave PAW DFT in our DFT code, with a cutoff of 570 eV (around which the plane waves fade out), the Γ point alone, Gaussian smearing of 0.02 eV and a dipole correction. Each gas is one molecule in a box, at the same cutoff. Structures were converged on r²SCAN+rVV10's own forces, to 0.03 eV/Å unless a doubt says otherwise, by our optimiser, in which a learned potential only chooses the next point. Each energy is then a single point with a search for lower electronic states, magnetic ones included. The values in HSE06-D3(BJ), rev-vdW-DF2, RPBE and ωB97M-V are such single points on r²SCAN+rVV10's structures, and not those methods' own minima or saddles. RPBE has no dispersion term, so can put a state that dispersion binds, as it does a large adsorbed molecule, far too high. VASP 6.6.1 repeated r²SCAN+rVV10's single points, with its own PAW datasets and a cutoff of 600 eV.", "search": "Each changed surface was searched with the potential PET-MAD-S 1.6, learned from r²SCAN without spin, with D3(BJ) added, in 144 to 480 relaxations from random starts, short hot dynamics, ligands placed anew and hops of anions. Only forms in which every ligand is whole and bonded to the reacting atom, and no other metal atom has moved by over 1.6 Å, were counted. Those counts include a deeper search, from new starts and with more moves of anions, for the surface without its Y atom and 3 F. The vacancy was also searched without the limit on moves, which gained 0.1 eV at most. Molecules' shapes and spins were searched with the learned potential OrbMol-v2. DFT relaxed the lowest one or few of each, and its own lowest is given. A lower form may exist.", "crystal": "The bulk crystal is YF₃ in the space group Pnma, relaxed in r²SCAN+rVV10, with a 4×3×5 mesh of k-points."}, "known_errors": ["This sort of step hasn't been checked against measurements on surfaces.", "A search with twice the effort and another seed led DFT to a form of one of the changed surfaces over 0.1 eV lower in 11 of 46 repeated cases (by up to 1.33 eV). Those repeats were made without any deeper search. On halides, slabs with 1.5 to 2.1 times the atoms changed 12 cases' energies by 0.076 eV on average (2.1% of their mean size), and by at most 0.22. VASP, on the same structures and where it found the same total moments, changed 26 cases' energies by 0.035 eV on average (1.3% of their mean size), and by at most 0.18. A finer k-mesh changed 24 cases' energies by 0.007 eV on average (0.2% of their mean size), and by at most 0.08.", "With two or more ligands on the atom, one search alone can miss a far lower form. ", "Molecules and crystals passed our check of the changes between like cases, against measured or tabulated enthalpies, which include the vibrations that these energies lack. r²SCAN+rVV10's mean errors, with their shares of the enthalpies' mean size, were 0.17 eV (5%) for 19 sublimations of halides, 0.10 eV (9%) for 13 gaseous dimers and adducts, 0.31 eV (33%) for 9 gas reactions that each exchange two to four F for Cl (half of it from InF₃ alone) and 0.33 eV (35%) for 4 reactions that form gaseous acetylacetonates. In the first two groups its values mostly lie above the enthalpies. On r²SCAN+rVV10's structures the four shares were 4, 8, 50 and 52% in HSE06-D3(BJ); 11, 10, 39 and 46% in rev-vdW-DF2; 43, 42, 41 and 53% in RPBE; 4, 5, 35 and 24% in ωB97M-V.", "Energies are electronic ones, extrapolated to no smearing, with no zero-point, thermal or entropy terms and no spin–orbit coupling. They hold for this slab and coverage, and the slab's size wasn't varied for this case.", "These are differences between minima. No barrier was calculated, nor any decomposition of the ligands, and each gas is the one written molecule, though some would condense or form larger ones."], "values": [{"quantity": "energy for the atom to leave as its plain halide", "definition": "[the starting surface] → [the surface without its Y atom and 3 F] + YF₃", "eV": {"r²SCAN+rVV10": 6.57, "HSE06-D3(BJ)": 5.97, "rev-vdW-DF2": 5.6, "RPBE": 3.51, "ωB97M-V": 6.66, "r²SCAN+rVV10 in VASP": 6.56}, "agreement": "The 4 methods with dispersion agree on the sign, and span 1.06 eV, or 16% of r²SCAN+rVV10's value. RPBE, without dispersion, has the same sign as r²SCAN+rVV10."}, {"quantity": "energy of the whole removal from this site", "definition": "[the starting surface] + 2 PMe₃ → [the surface without its Y atom and 3 F] + YF₃(PMe₃)₂", "eV": {"r²SCAN+rVV10": 4.43, "HSE06-D3(BJ)": 3.85, "rev-vdW-DF2": 3.66, "RPBE": 2.08, "ωB97M-V": 4.65, "r²SCAN+rVV10 in VASP": 4.43}, "agreement": "The 4 methods with dispersion agree on the sign, and span 0.99 eV, or 22% of r²SCAN+rVV10's value. RPBE, without dispersion, has the same sign as r²SCAN+rVV10."}, {"quantity": "energy of the whole removal from the bulk crystal", "definition": "[one Y atom's share of the bulk crystal] + 2 PMe₃ → YF₃(PMe₃)₂", "eV": {"r²SCAN+rVV10": 2.68, "HSE06-D3(BJ)": 2.38, "rev-vdW-DF2": 2.18, "RPBE": 1.19, "ωB97M-V": 2.81}, "agreement": "The 4 methods with dispersion agree on the sign, and span 0.63 eV, or 24% of r²SCAN+rVV10's value. RPBE, without dispersion, has the same sign as r²SCAN+rVV10."}], "notes": ["In 144 relaxations, from the site as it was prepared, the potential found no minimum for the Y atom with 2 PMe₃ on it, or for a state on the way to it. Most often a ligand was no longer bonded to the reacting atom. So the values that need it aren't given."], "states": {"about": "All of these are r²SCAN+rVV10's, unless a key names another method. An atom's number is its place in the cell, and a bonded neighbour is any atom within about 1.3 times the sum of the covalent radii. A slab's gap and edges are those of the whole thin slab at its k-points, surface states and underside included, so they aren't the material's own. Where a molecule has no bound empty level, its LUMO is a state of its box. The dipole is the whole cell's, and is positive where its positive end is on top. Numbers differ from state to state. Positions are those of the reacting atom, its ligands and their bonded neighbours, or of the atoms around a vacancy, with the vacuum along +z.", "each": [{"state": "the starting surface", "formula": "Y₃₆F₁₀₈", "bonded_neighbours_Å": {"Y27": "8 F at 2.22 to 2.46"}, "bonds_that_tie_it_to_the_surface_Å": {"Y27": [2.22, 2.22, 2.26, 2.27, 2.28, 2.32, 2.39, 2.46]}, "bader_charges_e": {"Y27": 2.43}, "gap_eV": {"r²SCAN+rVV10": 7.86, "HSE06-D3(BJ)": 9.2}, "band_edges_from_the_vacuum_eV": {"r²SCAN+rVV10": {"highest_filled": -9.48, "lowest_empty": -1.62}, "HSE06-D3(BJ)": {"highest_filled": -10.58, "lowest_empty": -1.39}}, "dipole_e_Å": 0.01, "positions_Å": "Y27 10.50 5.57 14.11; F57 12.57 6.51 14.15; F61 10.30 7.43 12.80; F67 8.23 6.51 14.16; F95 11.31 3.32 14.16; F101 11.38 5.33 11.98; F102 9.23 4.24 12.80; F124 10.25 7.39 15.37; F128 9.29 4.20 15.37"}, {"state": "the surface with 1 PMe₃ on its Y atom", "formula": "Y₃₆PC₃H₉F₁₀₈", "other_starts_relaxed_by_dft_lie_higher_by_eV": [0.0], "bonded_neighbours_Å": {"Y27": "8 F at 2.28 to 2.47, P145 2.95"}, "bonds_that_tie_it_to_the_surface_Å": {"Y27": [2.28, 2.29, 2.3, 2.31, 2.33, 2.4, 2.4, 2.47]}, "ligands'_bonds_to_metal_atoms_Å": ["PMe₃: P145–Y27 2.95"], "rise_from_its_starting_place_Å": 0.11, "bader_charges_e": {"Y27": 2.37, "P145": 1.66, "sum over the ligands": 0.13}, "gap_eV": {"r²SCAN+rVV10": 5.01, "HSE06-D3(BJ)": 5.77}, "dipole_e_Å": 0.47}, {"state": "PMe₃", "formula": "PC₃H₉", "bader_charges_e": {"P1": 1.6}}, {"state": "the surface without its Y atom and 3 F", "formula": "Y₃₅F₁₀₅", "other_starts_relaxed_by_dft_lie_higher_by_eV": [0.08, 0.15], "bonded_neighbours_Å": {"F100": "Y27 2.15, Y29 2.22", "F60": "Y11 2.14, Y12 2.28", "F99": "Y12 2.16, Y26 2.18", "F124": "Y11 2.20, Y30 2.24", "F93": "Y25 2.17, Y27 2.21", "Y27": "F100 2.15, F96 2.20, F93 2.21, F103 2.22, F107 2.28, F125 2.28, F102 2.41", "Y11": "F60 2.14, F124 2.20, F70 2.23, F121 2.24, F64 2.25, F66 2.28, F57 2.48", "F56": "Y8 2.17, Y34 2.24"}, "gap_eV": {"r²SCAN+rVV10": 7.24, "HSE06-D3(BJ)": 8.47}, "dipole_e_Å": 0.33, "positions_Å": "Y11 9.01 8.77 13.99; Y27 9.16 2.35 14.03; F56 13.67 7.05 15.16; F60 10.40 7.58 12.88; F93 11.24 2.96 14.44; F99 11.41 5.34 11.85; F100 9.31 4.11 12.81; F124 8.19 6.81 14.54"}, {"state": "YF₃(PMe₃)₂", "formula": "YP₂C₆H₁₈F₃", "other_starts_relaxed_by_dft_lie_higher_by_eV": [0.09], "bonded_neighbours_Å": {"Y1": "F4 2.02, F3 2.04, F2 2.06, P5 2.94, P18 2.94"}, "bader_charges_e": {"Y1": 2.22, "F2": -0.81, "F3": -0.8, "F4": -0.8, "P5": 1.62, "P18": 1.62}, "homo_lumo_gap_eV": {"r²SCAN+rVV10": 5.62, "HSE06-D3(BJ)": 6.09}, "positions_Å": "Y1 10.95 9.33 9.79; F2 10.12 8.94 7.95; F3 12.03 11.05 9.98; F4 10.73 8.05 11.34; P5 13.24 8.43 8.17; C6 13.29 9.78 6.94; C7 14.99 8.29 8.67; C8 12.98 6.96 7.12; H9 14.04 9.60 6.17; H10 13.49 10.72 7.45; H11 12.30 9.86 6.48; H12 15.64 8.16 7.81; H13 15.11 7.44 9.34; H14 15.28 9.19 9.21; H15 13.05 6.06 7.73; H16 11.97 7.01 6.70; H17 13.71 6.91 6.31; P18 8.61 11.11 9.69; C19 9.13 12.22 8.34; C20 7.08 10.37 9.03; C21 8.01 12.27 10.96; H22 9.38 11.61 7.47; H23 10.02 12.76 8.64; H24 8.34 12.92 8.07; H25 6.38 11.14 8.68; H26 6.60 9.76 9.80; H27 7.35 9.72 8.20; H28 7.26 12.95 10.55; H29 8.85 12.86 11.34; H30 7.57 11.72 11.79"}, {"state": "YF₃", "formula": "YF₃", "bonded_neighbours_Å": {"Y1": "F2 1.99, F4 1.99, F3 1.99"}, "bader_charges_e": {"Y1": 2.32, "F4": -0.77}}]}, "run_times": ["r²SCAN+rVV10 relaxation in our DFT code, with the learned potential PET-MAD choosing the steps, 9 runs (140 to 157 atoms): 48 to 249 s each on 16 vCPUs (AMD EPYC, Intel Xeon).", "r²SCAN+rVV10 single point in our DFT code, with a search for lower electronic states, 9 runs (140 to 157 atoms): 97 to 191 s each on 16 vCPUs (AMD EPYC).", "search for low forms with the learned potential PET-MAD and D3(BJ), 6 runs (140 to 157 atoms): 1,107 to 5,103 s each on 16 vCPUs (AMD EPYC).", "search for low forms with the learned potential PET-MAD and D3(BJ) (144 atoms): 2,673 s on 32 vCPUs (AMD EPYC).", "rev-vdW-DF2 single point in our DFT code, with a search for lower electronic states, 4 runs (140 to 157 atoms): 47 to 106 s each on 16 vCPUs (AMD EPYC, Intel Xeon).", "RPBE single point in our DFT code, with a search for lower electronic states, 4 runs (140 to 157 atoms): 35 to 87 s each on 16 vCPUs (AMD EPYC).", "HSE06-D3(BJ) single point in our DFT code, with a search for lower electronic states, 2 runs (140 to 144 atoms): 19 to 22 s each on one H200.", "ωB97M-V single point in our DFT code, with a search for lower electronic states, 2 runs (140 to 144 atoms): 54 s each on one H200.", "HSE06-D3(BJ) single point in our DFT code, with a search for lower electronic states, 2 runs (140 to 157 atoms): 21 to 29 s each on one H100.", "ωB97M-V single point in our DFT code, with a search for lower electronic states, 2 runs (140 to 157 atoms): 56 to 69 s each on one H100.", "search for a molecule's low forms with the learned potential OrbMol-v2, 3 runs (4 to 30 atoms): 13 to 146 s each on 8 vCPUs (AMD EPYC, Intel Xeon).", "r²SCAN+rVV10 relaxation of a molecule in our DFT code, with the learned potential OrbMol-v2 choosing the steps, 4 runs (4 to 30 atoms): 16 to 249 s each on 16 vCPUs (AMD EPYC, Intel Xeon).", "r²SCAN+rVV10 single point of a molecule in our DFT code, with a search for lower electronic states, 2 runs (4 to 13 atoms): 38 to 41 s each on 8 vCPUs (AMD EPYC).", "rev-vdW-DF2 single point of a molecule in our DFT code, with a search for lower electronic states, 2 runs (4 to 13 atoms): 20 to 22 s each on 8 vCPUs (AMD EPYC).", "RPBE single point of a molecule in our DFT code, with a search for lower electronic states, 2 runs (4 to 13 atoms): 12 to 13 s each on 8 vCPUs (AMD EPYC).", "HSE06-D3(BJ) single point of a molecule in our DFT code, with a search for lower electronic states, 2 runs (4 to 13 atoms): 25 to 32 s each on 8 vCPUs (AMD EPYC).", "ωB97M-V single point of a molecule in our DFT code, with a search for lower electronic states, 2 runs (4 to 13 atoms): 83 to 103 s each on 8 vCPUs (AMD EPYC).", "r²SCAN+rVV10 single point of a molecule in our DFT code, with a search for lower electronic states, 2 runs (30 atoms): 98 to 106 s each on 16 vCPUs (AMD EPYC).", "rev-vdW-DF2 single point of a molecule in our DFT code, with a search for lower electronic states (30 atoms): 33 s on 16 vCPUs (AMD EPYC).", "RPBE single point of a molecule in our DFT code, with a search for lower electronic states (30 atoms): 29 s on 16 vCPUs (Intel Xeon 6975P-C).", "HSE06-D3(BJ) single point of a molecule in our DFT code, with a search for lower electronic states (30 atoms): 11 s on one H100.", "ωB97M-V single point of a molecule in our DFT code, with a search for lower electronic states (30 atoms): 35 s on one H100.", "r²SCAN+rVV10 single point of the bulk crystal in our DFT code, with a search for lower electronic states (16 atoms): 11 s on 16 vCPUs (AMD EPYC).", "rev-vdW-DF2 single point of the bulk crystal in our DFT code, with a search for lower electronic states (16 atoms): 7 s on 16 vCPUs (AMD EPYC).", "RPBE single point of the bulk crystal in our DFT code, with a search for lower electronic states (16 atoms): 6 s on 16 vCPUs (AMD EPYC).", "HSE06-D3(BJ) single point of the bulk crystal in our DFT code, with a search for lower electronic states (16 atoms): 19 s on one H100.", "ωB97M-V single point of the bulk crystal in our DFT code, with a search for lower electronic states (16 atoms): 21 s on one H100."]}